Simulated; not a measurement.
{"formula": "Ag4P2S7", "space_group": "C2/c", "property": "band gap under pressure", "method": {"name": "r²SCAN, from cells of slightly less and more volume with the shape and atoms relaxed, at 0 K", "program": "dft", "known_error": "In our tests of r²SCAN on nine mostly stiff crystals without moments, the gap's dE/d ln V was on average 1.0 eV from the measured one and its dE/dP 7 meV per GPa, though a soft crystal's error per GPa can be many times that."}, "notes": ["The remaining notes are on the crystal's structure and ground state.", "r²SCAN puts Cu's and Ag's filled d levels too high, so such a compound's gap is typically 0.6 to 1.1 eV too narrow, and can close."], "caution": "Some of these results are doubtful; see the notes after them.", "structure": {"cell": {"a": 10.881, "b": 6.547, "c": 16.333, "beta": 106.73}, "sites": [["Ag", "8f", 0.0394, 0.2153, 0.0538], ["Ag", "8f", 0.2421, 0.2084, 0.662], ["P", "8f", 0.1088, 0.1779, 0.8567], ["S", "4e", 0, -0.0024, 0.25], ["S", "8f", 0.0047, 0.3654, 0.5993], ["S", "8f", 0.1731, 0.064, 0.4359], ["S", "8f", 0.2439, 0.1786, 0.1766]], "relaxed_in": "r²SCAN", "starting_structure": "a measured one from the Crystallography Open Database"}, "values": {"gap_slope_with_pressure_meV_per_GPa": null, "gap_slope_with_log_volume_eV": null, "least_direct_gap_slope_with_log_volume_eV": 0.27, "hydrostatic_bulk_modulus_GPa": 33.1}, "ground_state": {"method": "r²SCAN", "program": "dft", "energy_above_hull_meV_per_atom": 0, "band_gap_eV": 2.19, "magnetic_order": "none"}, "notes_on_the_results": {"notes": ["With 2% less and more volume (steps of 0.02 in ln V), and the shape and atoms relaxed, the pressure changes by +0.69 and −0.63 GPa, which is a bulk modulus of 33.1 GPa. Each 1% of volume changes a by 0.23%, b by 0.35% and c by 0.29%, and the angles too.", "The r²SCAN gap changes by −11 meV when squeezed and by −21 meV when stretched. Those make no single slope, as the bottom of the conduction bands moves to another k-point when stretched. The squeezed side alone gives a dE/d ln V of 0.56 eV and the stretched side −1.03, and neither counts as a result.", "The least direct gap changes by −6 meV when squeezed and by +5 meV when stretched, so its dE/d ln V is 0.27 eV and its dE/dP is −8.2 meV per GPa.", "A slope of under 1 eV in the volume is within the method's error, so even its sign is unsure."]}, "run_times": {"this_property": ["r²SCAN relaxation in a fixed cell, 9 runs (26 atoms, 72 k-points): from 18 s (1 step) to 71 s (7 steps) on 16 vCPUs (AMD EPYC), summing to 6.3 min.", "r²SCAN single point with band energies, 3 runs (26 atoms, 15 k-points, bands at 37 k-points): 12 to 14 s each on 16 vCPUs (AMD EPYC), summing to 40 s.", "Together these used 1.9 vCPU-hours."]}}